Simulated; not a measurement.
{"formula": "CrSnMoO6", "space_group": "P4_2nm", "property": "electronic permittivity and Born charges", "method": {"name": "HSE06 perturbation theory, with the ions held, on the structure from r²SCAN+U (U = 1 eV on Cr and 2.7 eV on Mo), in its magnetic order", "program": "dft", "known_error": "In our tests of HSE06 on 15 magnetic insulators, beside four in which it gave no value or didn't finish, the electronic permittivity was typically 6% from the measured one, and no crystal's mean error was much over 10%, except in two compounds of Eu, whose values were 20 and 51% too high, but no tested crystal had a moment on a 4d or 5d metal."}, "notes": ["The indices and the reflectance, at normal incidence, hold well below the gap and above the vibrations, and the polarisability is by Clausius and Mossotti's relation. A single permittivity is a mean over directions, and the single index and the reflectance follow from the mean electronic permittivity. The principal indices are listed lowest first, and the birefringence is their spread.", "Tensors have x along a and y in the plane of a and b, and a Born tensor is that of the atom at its site's listed position, with a row for each direction of the field. An element's sites are numbered in the structure's order.", "The structure's stability wasn't tested in HSE06.", "The values leave out spin–orbit coupling.", "The remaining notes are on the crystal's structure and ground state.", "The gap in r²SCAN+U may be too narrow, but a U on Mo or W can also open a gap in a crystal that is really a metal.", "r²SCAN+U can choose the wrong magnetic order, or give one to a crystal that really has none."], "caution": "Some of these results are doubtful; see the notes after them.", "values": {"electronic_permittivity": 5.53, "refractive_index": 2.35, "principal_refractive_indices": [2.301, 2.301, 2.446], "birefringence": 0.145, "reflectance_below_the_gap": 0.162, "electronic_polarisability_Å3_per_formula_unit": 14.3, "electronic_permittivity_tensor": [[5.3, 0, 0], [0, 5.3, 0], [0, 0, 5.98]], "born_charges_e": [{"site": "Cr", "mean": 3.6, "tensor": [[3.47, -0.5, 0], [-0.5, 3.47, 0], [0, 0, 3.86]]}, {"site": "Sn", "mean": 4.8, "tensor": [[4.7, -0.41, 0], [-0.41, 4.7, 0], [0, 0, 5.0]]}, {"site": "Mo", "mean": 6.98, "tensor": [[6.75, -1.61, 0], [-1.61, 6.75, 0], [0, 0, 7.43]]}, {"site": "O1", "mean": -2.49, "tensor": [[-2.15, -0.88, -0.43], [-0.88, -2.15, -0.43], [-0.58, -0.58, -3.18]]}, {"site": "O2", "mean": -2.42, "tensor": [[-2.23, -0.95, 0.69], [-0.95, -2.23, 0.69], [0.55, 0.55, -2.79]]}, {"site": "O3", "mean": -2.78, "tensor": [[-3.08, -1.87, 0.05], [-1.87, -3.08, 0.05], [-0.11, -0.11, -2.17]]}]}, "structure": {"cell": {"a": 4.62, "c": 9.352}, "sites": [["Cr", "2a", 0, 0, 0], ["Sn", "2a", 0, 0, 0.3334], ["Mo", "2a", 0, 0, 0.6665], ["O", "4c", 0.1878, 0.1878, 0.8334], ["O", "4c", 0.1976, 0.1976, 0.5047], ["O", "4c", 0.2024, 0.2024, 0.1626]], "relaxed_in": "r²SCAN+U (U = 1 eV on Cr and 2.7 eV on Mo)", "starting_structure": "a calculated one from the Alexandria database"}, "ground_state": {"method": "r²SCAN+U", "program": "dft", "energy_above_hull_meV_per_atom": 15, "magnetic_order": "ferromagnetic"}, "notes_on_the_results": {"notes": ["Where the gap without exact exchange is narrow or closed, as it is here, HSE06's electronic permittivity can be far off.", "The remaining notes are on the crystal's structure and ground state.", "The gap depends on the magnetic order: on the k-points of the final runs in r²SCAN+U, an order with opposed spins at +1.6 meV per Cr or Mo atom has a gap about 0.4 eV wider than the given order's."]}, "run_times": {"this_property": ["HSE06 single point (18 atoms, 75 k-points, spin-polarised): 2.6 min on 16 vCPUs (AMD EPYC).", "HSE06 DFPT permittivity and Born charges with their ground state (18 atoms, 75 k-points, further k-points of its own for the field's response, spin-polarised): 5.8 min on 32 vCPUs (AMD EPYC).", "Together these used 3.8 vCPU-hours."]}}